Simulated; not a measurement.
{"formula": "FeCoGaSi", "space_group": "F-43m", "property": "relaxed structure and formation energy", "method": {"name": "r²SCAN", "program": "dft", "known_error": "On magnetic metals in our tests, it missed measured formation enthalpies by 0.08 eV per atom and volumes by 2% on average. Its competing phases and elements may have used any of our builds. Put on one zero, their energies agreed within 0.13 meV per atom in nine of ten, but about one magnetic run in fifty ended in another state."}, "notes": ["A learned potential took the relaxation's first steps, and DFT finished it. No distortion of lower symmetry was looked for, except any that an order of spins or orbitals brings, so the crystal may be unstable against one.", "The hull is built from a list of measured and predicted phases of these elements, in the same method. Most of those were relaxed by a learned potential and then loosely by DFT, which in a few left the potential's cell as it was.", "In our tests the cohesive energies of 22 transition metals missed by 0.4 eV per atom on average, and a compound carries its elements' errors in proportion.", "The states at the Fermi level are averaged over about 0.1 eV.", "Our list of phases has no other structure of this formula, so none was compared.", "r²SCAN puts the magnetic metals Cr, Fe and Co too low in energy beside many of their compounds, so one that has been made can seem unstable, most of all where that element is among its competing phases. In our tests, the formation energies of CoSb, Co₂P, Zr₂Co, HfCo₂, FeGe, FeSi and Cr₃Si lay about 0.1 to 0.2 eV per atom above measured ones, but those of Pt's alloys with Cr or Fe (CrPt₃, FePt, FePt₃ and Fe₃Pt) lay about as far below.", "r²SCAN can give a metal moments that are too large, or that the real one lacks, and can choose the wrong order."], "caution": "Some of these results are doubtful; see the notes after them.", "structure": {"cell": {"a": 5.605}, "sites": [["Fe", "4a", 0, 0, 0], ["Co", "4b", 0.5, 0.5, 0.5], ["Ga", "4c", 0.25, 0.25, 0.25], ["Si", "4d", 0.75, 0.75, 0.75]], "relaxed_in": "r²SCAN", "before_relaxation": {"source": "a calculated one from the Alexandria database", "space_group": "F-43m", "cell": {"a": 5.643}, "sites": [["Fe", "4a", 0, 0, 0], ["Co", "4b", 0.5, 0.5, 0.5], ["Ga", "4c", 0.25, 0.25, 0.25], ["Si", "4d", 0.75, 0.75, 0.75]]}}, "values": {"formation_energy_eV_per_atom": -0.17, "energy_above_hull_meV_per_atom": 139, "cohesive_energy_eV_per_atom": 4.39, "band_gap_eV": 0.0, "states_at_fermi_level_per_eV_per_atom": 0.21, "unenhanced_sommerfeld_coefficient_mJ_per_K2_per_mol_of_atoms": 0.48, "density_g_per_cm3": 8.02, "volume_Å3_per_atom": 11.01, "magnetic_order": "antiferromagnetic", "kind_of_order_is_decided_in_this_method": true, "net_moment_μB_per_formula_unit": 0.0, "dimensions_of_bonding": 3, "is_polar": false, "nearest_neighbours_Å": {"Co–Ga": 2.43, "Fe–Ga": 2.43, "Fe–Si": 2.43}, "neighbours": {"Fe": "4 Ga at 2.43 Å, 4 Si at 2.43 Å and 6 Co at 2.80 Å", "Co": "4 Ga at 2.43 Å, 4 Si at 2.43 Å and 6 Fe at 2.80 Å", "Ga": "4 Co at 2.43 Å, 4 Fe at 2.43 Å and 6 Si at 2.80 Å", "Si": "4 Fe at 2.43 Å, 4 Co at 2.43 Å and 6 Ga at 2.80 Å"}, "shortest_distances_of_other_pairs_Å": {"Fe–Fe": 3.96, "Co–Co": 3.96, "Ga–Ga": 3.96, "Si–Si": 3.96}, "lowest_mixture_of_other_formulas": [{"formula": "Fe4Co5Si3", "space_group": "Imm2", "share_of_atoms": 0.333, "formation_energy_eV_per_atom": -0.4, "structure_is_from": "our own calculations"}, {"formula": "FeCoSi2", "space_group": "P2_1", "share_of_atoms": 0.333, "formation_energy_eV_per_atom": -0.397, "structure_is_from": "the Materials Project"}, {"formula": "FeGa3", "space_group": "P4_2/mnm", "share_of_atoms": 0.222, "formation_energy_eV_per_atom": -0.103, "structure_is_from": "the Materials Project"}, {"formula": "CoGa3", "space_group": "P4_2/mnm", "share_of_atoms": 0.111, "formation_energy_eV_per_atom": -0.187, "structure_is_from": "the Materials Project"}], "energy_above_that_mixture_meV_per_atom": 139}, "notes_on_the_results": {"notes": ["The formation energy is relative to ferromagnetic bcc Fe, ferromagnetic fcc Co (lower in r²SCAN than its usual form), α-Ga and diamond Si.", "In its magnetic order, a distortion strains the crystal by up to 1.6%, which is averaged out in the structure that is given.", "Its electrons could fill whole bands, but these overlap the next by at least 1.30 eV."]}, "run_times": {"relaxation_and_ground_state": ["The learned potential PET-OMat, first guess at the structure, which DFT may not use (4 atoms): 10 s on 4 vCPUs (AMD EPYC).", "r²SCAN single point, 11 runs: from 3 s (4 atoms, 1,024 k-points, light settings) to 32 s (8 atoms, 972 k-points, spin-polarised) on 4 vCPUs, summing to 2.7 min.", "r²SCAN relaxation, 4 runs (4 atoms, 1,024 k-points, spin-polarised, 5 steps): 16 to 27 s each on 4 vCPUs (Intel Xeon), summing to 83 s.", "r²SCAN relaxation, 6 runs (spin-polarised): from 10 s (8 atoms, 490 k-points, 5 steps) to 43 s (16 atoms, 245 k-points, 5 steps) on 16 vCPUs (Intel Xeon), summing to 2.1 min.", "r²SCAN single point, 2 runs (spin-polarised, light settings): 79 s (4 atoms, 1,024 k-points) and 8.3 min (8 atoms, 512 k-points) on 4 vCPUs (Intel Xeon).", "r²SCAN single point with band energies (8 atoms, 972 k-points, bands at 224 k-points, spin-polarised): 25 s on 16 vCPUs (Intel Xeon).", "Together these used 96 vCPU-minutes."]}}